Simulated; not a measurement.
{"fragment": "C2H2", "formula": "C2H2", "covered_by": "O*, 9 in the cell, or 7.8 a nm²", "face": "NiSi₂(111)", "about": "Part of a network of reactions for the thermal atomic layer deposition of NiSi2 on itself. The slab was cut from the crystal at rev-vdW-DF2's lattice (a = 5.437 Å), and is 10.9 Å thick, with its lowest 50% of atoms held and Si outermost. In rev-vdW-DF2 it had the lowest surface energy of 18 endings of 9 low-index faces that aren't polar, each in its smallest cell, at chemical potentials midway between those of the film's equilibria with its two neighbouring solids. In rev-vdW-DF2's tests of this slab with Cl, CO and an adatom, a finer k-mesh than the energies' moved an energy of adsorption by up to 0.02 eV (2.5%), a wider cell (where the site was the same) by 0.009 eV (1.1%), and more held layers by 0.01 eV (1.2%), where the percentages are of those energies' mean size.", "method": "Plane-wave PAW DFT in our DFT code. rev-vdW-DF2 made the structures and vibrations, from starts that learned potentials proposed, and r²SCAN+rVV10, optB88-vdW and RPBE are single points on those structures. optB88-vdW is close kin to rev-vdW-DF2, so their agreement shows little. RPBE has no dispersion, so it binds large fragments too weakly, to the slab and to each other. A star marks what is adsorbed. Energies are electronic, with no zero-point energy unless they say so. PET-MAD ran with D3 dispersion. The slab is Ni36Si72, with its lowest 54 atoms held, in a cell of 1.15 nm² by 27.5 Å, with a dipole correction. Its k-mesh is 2×2 shifted for structures and 3×3 shifted for energies, which are extrapolated from a Gaussian smearing of 0.2 eV. Each energy had a search for lower electronic states. rev-vdW-DF2's also tested for a magnet, and the other methods have spin only where it found one. In a bond or a structure the slab's atoms are marked (s) and the layer's (l), and z is from the slab's highest atom under the layer alone. Atoms count as bonded within 1.22 times the sum of their covalent radii plus 0.1 Å, and hollows of different stacking aren't told apart. Wavenumbers are with the slab held still, so by the reduced mass the stretch of a bond to one of its atoms is too low, by up to about half where that atom is much the lighter. The layer is held still too, so the stretch of a heavy atom's bond to one of its light atoms can be several times too low. The layer's copies are spectators, and whatever the equation names is added to them. Every structure has that same count, which stay whole on the slab but are arranged anew, and its energy is taken against the layer alone, as its own search arranged it, which needn't be the lowest way. What is added can squeeze the spectators into the rest of a small cell, which can cost more than on a wide face at this coverage. Only a metal atom that is added, bare or in a complex, may bond to spectators, and not if one of its ligands is their like. Any other bond to one counts as another species, and so as another step. Whether such a layer would form, or last at a process's temperature, isn't tested here.", "the_layer_alone_in_rev-vdW-DF2": {"copies_by_their_bonds": {"O to 1 Ni and 1 Si": 5, "O to 2 Si": 3, "O to 1 Ni and 2 Si": 1}, "copies_under_a_slab_atom": 1, "it_rebuilds_the_face": "It moves atoms of the slab by up to about 1.8 Å."}, "known_errors": ["Against 9 binding energies of H, O and small molecules on Ru, Rh and Ir, derived from measurements, the mean absolute error was 0.33 eV (29% of the mean size) in rev-vdW-DF2, 0.49 (43%) in r²SCAN+rVV10, 0.33 (29%) in optB88-vdW and 0.29 (25%) in RPBE. In rev-vdW-DF2, all of them were too strong. RPBE's error is mostly that of NH₃ and two alkanes, which it binds too weakly or not at all. In rev-vdW-DF2, 7 differences between them of over 0.2 eV (0.61 on average) were 25% off, and 100% had the right sign. So rev-vdW-DF2 missed our pass mark (0.2 eV and 25%, with differences under 50% off and 85% right in sign). Trends between faces are barely tested. No measured case had a halogen, a precursor or a large ligand, or was on Mo or a compound.", "That check is of clean faces. Among spectators only two values were checked, water's binding among O on Ru and CO's barrier to burning among O on Rh (with 0.44 of a layer, against the measured 0.5), and the mean absolute error was 0.18 eV (20% of the mean size) in rev-vdW-DF2, 0.33 (37%) in r²SCAN+rVV10, 0.18 (21%) in optB88-vdW and 0.27 (30%) in RPBE. These are too few for a pass.", "A lower arrangement may exist. A fragment that is no step's reactant has seldom had such a start.", "Of 161 random states and tops on covered faces, a search twice as long from another seed found one lower by over 0.1 eV for 29 (18%), by 1.12 eV at most, and only a higher one for 25. It found one for 1 of the 2 that had none.", "In 14 random cases with no spin in the narrower cells, VASP's r²SCAN+rVV10 gave the saddles' heights over their two ends within 0.008 eV of this program's on average (1.0% of their mean size), and 0.04 eV at worst."], "search": "The learned potential PET-MAD relaxed 121 starts, and then 64 changes to the lowest. Some were set aside, as one of the slab's atoms left its site (25 starts); it bonded to a spectator (3 starts). Another learned potential relaxed the lowest again. DFT relaxed 3 of the proposed structures.", "reaction": "C2H2(g) → C2H2*", "its_energy_eV": {"covered": {"r²SCAN+rVV10": -2.94, "optB88-vdW": -2.37, "RPBE": -1.81, "signs": "agree"}, "clean": {"rev-vdW-DF2": -1.91, "r²SCAN+rVV10": -2.12, "optB88-vdW": -1.86, "RPBE": -1.28}}, "rise_from_the_clean_face_eV": {"r²SCAN+rVV10": -0.81, "optB88-vdW": -0.52, "RPBE": -0.53, "signs": "agree"}, "in_rev-vdW-DF2": {"bonded": "C to 1 Ni and 1 Si (×2)", "bonded_on_the_clean_face": "C to 1 Ni and 1 Si (×2)", "bonds_to_the_slab_Å": {"C1–Si(s)": [1.87], "C1–Ni(s)": [2.18], "C3–Si(s)": [1.87], "C3–Ni(s)": [2.16]}, "own_bonds_Å": {"C1–H2": 1.1, "C1–C3": 1.4, "C3–H4": 1.1}, "bader_charge_e": -1.31, "bader_charges_e": {"C1": -0.75, "H2": 0.09, "C3": -0.74, "H4": 0.09}, "work_function_eV": {"the_layer_alone": 5.95, "with_it": 5.68}, "wavenumbers_cm-1": "220 364 388 491 617 770 955 1094 1241 1293 2983 3008", "to_the_nearest_spectators_Å": ["H2–O(l) 2.69", "H4–O(l) 2.80", "H2–O(l) 2.94"], "structure_Å": "C1 0.00 0.00 0.20; H2 0.45 0.69 0.93; C3 -1.40 -0.03 0.16; H4 -1.93 0.65 0.85; Ni(s) -0.69 0.63 -1.77; Si(s) 1.18 -0.72 -1.05; Si(s) -2.52 -0.77 -1.14; O(l) 2.87 1.44 0.03; O(l) -4.50 1.40 0.04; O(l) 1.29 3.49 1.18"}, "doubts": ["Some of these results are doubtful; see the notes after them."], "notes_on_the_results": {"doubts": ["C2H2*, with the layer, moves an atom of the slab by about 2.12 Å, so it doesn't simply lie on the face as that was cut.", "In rev-vdW-DF2 1 of 3 starts of C2H2* didn't stay as they were. The lowest of those moved an atom of the surface by 2.5 Å, 0.31 eV below the given state, which may be short-lived."]}, "run_times": ["a search for a fragment's layers with the learned potential PET-MAD (126 atoms): 10,019 s on 16 vCPUs (AMD EPYC).", "anneals by molecular dynamics, and relaxations with a learned potential, and not DFT (117 atoms): 36 s on one shared H100.", "relaxations with a learned potential, and not DFT, 2 runs (117 to 121 atoms): 1 s each on one shared H100.", "rev-vdW-DF2 relaxation of a slab in our DFT code, 8 runs (117 to 121 atoms): 72 to 547 s each on 16 vCPUs (AMD EPYC, Intel Xeon).", "rev-vdW-DF2 single point on a slab in our DFT code, with a search for lower electronic states, 5 runs (117 to 121 atoms): 50 to 437 s each on 16 vCPUs (AMD EPYC, Intel Xeon).", "a search for a fragment's poses with the learned potential PET-MAD (112 atoms): 304 s on 16 vCPUs (AMD EPYC).", "a search for a fragment's poses among spectators with the learned potential PET-MAD (121 atoms): 1,212 s on 16 vCPUs (AMD EPYC).", "r²SCAN+rVV10 single point on a slab in our DFT code, with a search for lower electronic states, 3 runs (117 to 121 atoms): 190 to 318 s each on 16 vCPUs (AMD EPYC, Intel Xeon).", "optB88-vdW single point on a slab in our DFT code, with a search for lower electronic states, 3 runs (117 to 121 atoms): 87 to 161 s each on 16 vCPUs (AMD EPYC, Intel Xeon).", "RPBE single point on a slab in our DFT code, with a search for lower electronic states, 3 runs (117 to 121 atoms): 73 to 176 s each on 16 vCPUs (AMD EPYC, Intel Xeon).", "rev-vdW-DF2 force constants of an adsorbate by finite differences in our DFT code (121 atoms): 475 s on 16 vCPUs (AMD EPYC)."]}